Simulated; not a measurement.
{"material": "amorphous SiO₂/largely crystalline HfO₂ with an oxide layer of 75% Ge and 25% Be", "family": "dipole layers between amorphous silica and largely crystalline hafnia", "design": {"dopant": "Ge", "codopant": "Be", "share": 25}, "added_cations_1e14_per_cm2": {"Be": 1.81, "Ge": 5.44}, "method": "Learned potentials made this structure. NEP89 quenched the two films, and PET-MAD relaxed them, and then, with every mass set to 25 u, melted the middle of the stack at 5000 K, held it at 3200 K for 4.5 ps, cooled it to 1400 K in 9 ps and then to 100 K, and relaxed it. r²SCAN at 500 eV (PAW, Γ point, dipole correction) then relaxed it for up to 12 steps, towards 0.12 eV/Å. Atoms tagged 0 stayed where the potentials put them, and those tagged 2 moved as one body. The undoped stacks' and crystalline oxides' values were calculated beforehand in the DFT code, with the same PAW files. A threshold shift is the vacuum step of a blank, which is the same stack with a layer of HfO₂, less this stack's.", "check_against_measurements": "This method missed its check: for six elements, differences between mean shifts were 0.32 V off, where 0.25 was allowed and predicting no change gives 0.44. That supports a large change's direction, and not its size. The other quantities are unchecked. No measured shift was compared for Be. No measured shift was compared for Ge.", "limits": "There is no silicon channel, gate metal or fixed charge, and the layer was put at the interface by hand. The potentials have no explicit long-range electrostatics. PET-MAD's energies favour large dipoles more than r²SCAN's do, so it probably exaggerates differences between layers. The slab's free faces can set its gap. The melt's height is fixed by an assumed volume for each oxide, which the added thickness mostly repeats.", "note": "This is one small glass. Its step scatters from glass to glass by 0.6 to 1.2 V, depending on the layer, so only the mean of many is a prediction. A state's shares are as the DFT code divides it among the atoms, and another division would give other shares.", "zero_of_the_shifts": "The blank only adds HfO₂ to HfO₂, which should shift nothing, yet its vacuum step lies 0.26 ± 0.05 V from that of the stack with no layer, for an unknown cause. So the zero of these shifts is unsure by about that much, and those from the blank were mostly more negative than the measured ones. This layer's mean shift is negative from the blank and positive from the stack with no layer, so the calculation doesn't show which way it moves a threshold.", "threshold_shift_of_all_cells_V": {"mean": -0.013, "standard_error": 0.083, "cells": 125, "mean_from_the_stack_with_no_layer": 0.26}, "r2SCAN": {"vacuum_step_hafnia_less_silica_eV": -1.258, "slab_gap_eV": 4.419, "highest_filled_state_shares": {"O": 0.95, "Si": 0.0, "Hf": 0.05, "Ge": 0.0, "Be": 0.0}, "lowest_empty_state_shares": {"O": 0.57, "Si": 0.02, "Hf": 0.23, "Ge": 0.18, "Be": 0.01}, "threshold_shift_V": -0.156, "largest_force_left_eV_per_angstrom": 0.355, "dopants": {"Be": {"effective_coordination_number": 3.35, "oxygen_bond_angstrom": 1.595, "share_of_its_oxygens_on_Si": 0.43, "share_of_its_oxygens_on_Hf": 0.43}, "Ge": {"effective_coordination_number": 4.02, "oxygen_bond_angstrom": 1.76, "share_of_its_oxygens_on_Si": 0.33, "share_of_its_oxygens_on_Hf": 0.43}}, "Si_O_Si_bridges": 43, "oxygens_on_one_Si": 11, "O_O_bonds": 0}, "structure_from_the_learned_potentials": {"cell_angstrom": [10.5, 10.5, 29.0], "elements": "O O O O O Si Si O Si Si Si O Si Si O O O Si O Si Si O O Si Si Si O O O O O Si O O O O O O O O Si O O O Si O O O O O O O O Si O O O Si Si O Si Si Si O Si O Si O O O O O Hf O O O Hf O Hf O O O O O O O Hf O O O Hf Hf O O O O Hf O O O O O O Hf Hf O Hf O Hf O O Hf O O Hf Hf O O Hf O Hf O Hf O Hf O Hf O O Hf O Hf O O Hf O O O O O O O Hf Hf O O O Ge Be Ge O O Ge Ge Be Ge O O O O O Ge O O O O", "tags": "1010110000001111001011010011000100110011101000010101110010110100101101102112222212121122122122212121111111122221112221122112111222121212212112111111111111111111111111", "positions_angstrom": [[9.52, 7.344, 10.49], [6.463, 9.793, 5.372], [8.016, 5.985, 12.345], [7.145, 3.904, 5.753], [3.098, 7.42, 11.796], [9.244, 0.811, 9.086], [5.062, 9.721, 6.21], [4.737, 3.018, 6.296], [2.286, 0.317, 6.29], [1.471, 7.931, 7.559], [6.609, 5.971, 8.645], [3.157, 4.156, 8.026], [0.578, 6.094, 14.118], [8.554, 6.077, 10.797], [1.139, 8.118, 9.124], [0.972, 9.123, 11.424], [5.326, 6.929, 8.271], [5.747, 4.28, 6.488], [0.205, 2.01, 14.631], [3.699, 2.698, 7.486], [0.042, 8.605, 10.206], [2.477, 2.824, 10.15], [3.79, 0.089, 5.654], [2.85, 5.839, 11.846], [8.681, 3.822, 6.321], [6.807, 9.943, 8.639], [9.675, 9.919, 9.795], [5.518, 8.576, 12.233], [4.597, 8.189, 6.1], [6.177, 4.528, 8.039], [0.676, 4.201, 8.665], [3.665, 1.713, 10.095], [8.748, 3.639, 7.941], [8.982, 10.395, 5.433], [1.727, 5.645, 13.065], [7.009, 6.04, 10.19], [1.889, 9.407, 7.001], [8.011, 6.479, 7.924], [9.74, 2.165, 9.847], [7.614, 0.839, 8.967], [2.155, 4.187, 9.328], [4.516, 2.015, 8.705], [6.652, 3.185, 12.42], [9.978, 0.842, 7.649], [9.97, 1.032, 6.033], [5.452, 10.163, 7.749], [8.366, 7.775, 5.61], [0.158, 4.734, 14.973], [2.732, 6.909, 7.306], [1.424, 1.007, 12.463], [0.962, 0.732, 5.426], [2.885, 0.281, 10.327], [4.711, 1.873, 11.285], [2.108, 10.254, 11.675], [9.45, 2.54, 5.674], [2.49, 1.681, 7.163], [8.024, 8.612, 12.422], [7.912, 9.303, 5.951], [6.781, 9.379, 11.699], [6.7, 9.195, 10.063], [9.066, 6.73, 6.665], [8.216, 7.351, 13.479], [4.341, 6.862, 6.961], [4.889, 5.607, 6.056], [5.878, 1.773, 12.388], [9.337, 5.275, 5.983], [9.738, 3.665, 9.216], [6.8, 0.466, 12.068], [0.046, 7.358, 6.995], [2.255, 5.391, 10.4], [9.261, 4.702, 10.363], [7.828, 9.237, 7.585], [9.629, 9.467, 22.088], [9.915, 4.254, 18.028], [7.099, 3.107, 18.523], [0.242, 0.717, 21.809], [6.96, 7.717, 23.179], [5.809, 2.467, 23.618], [4.37, 2.465, 22.099], [3.001, 9.458, 23.561], [9.254, 9.431, 20.025], [0.557, 5.967, 23.624], [4.273, 9.668, 19.994], [5.81, 5.97, 23.618], [4.439, 4.31, 18.123], [8.432, 9.431, 17.754], [6.961, 4.218, 23.184], [3.0, 5.962, 23.572], [3.855, 7.859, 18.148], [0.242, 4.215, 21.812], [9.626, 2.467, 22.091], [2.291, 7.702, 19.42], [2.964, 0.715, 21.613], [5.489, 4.215, 21.802], [3.001, 2.458, 23.577], [5.393, 6.175, 16.534], [9.628, 5.967, 22.087], [3.951, 0.603, 17.897], [0.557, 2.464, 23.628], [9.891, 1.2, 17.797], [1.657, 5.577, 19.067], [4.686, 2.581, 16.304], [8.711, 8.321, 14.925], [6.08, 5.037, 12.909], [4.123, 4.687, 16.055], [9.478, 6.051, 19.986], [5.362, 2.261, 18.226], [5.491, 7.713, 21.793], [4.372, 5.963, 22.098], [2.967, 7.703, 21.613], [8.248, 2.471, 23.556], [8.417, 7.669, 19.337], [5.339, 4.44, 14.527], [4.03, 5.962, 20.024], [1.709, 7.712, 23.198], [1.708, 4.212, 23.204], [8.217, 4.217, 21.599], [8.602, 6.907, 17.363], [0.609, 5.98, 17.243], [8.217, 0.721, 21.599], [6.958, 0.718, 23.182], [7.01, 5.737, 19.406], [2.772, 0.608, 19.567], [8.248, 9.468, 23.549], [2.936, 4.196, 19.554], [9.404, 2.454, 19.924], [8.528, 0.564, 19.116], [2.965, 4.205, 21.62], [0.558, 9.465, 23.625], [4.374, 9.463, 22.09], [9.894, 6.951, 13.388], [1.71, 0.713, 23.2], [0.698, 7.134, 15.389], [0.245, 7.718, 21.804], [5.183, 9.472, 18.165], [5.809, 9.467, 23.612], [8.249, 5.971, 23.551], [1.642, 9.573, 19.621], [8.219, 7.715, 21.596], [6.198, 8.598, 16.294], [6.421, 8.104, 19.026], [5.487, 0.717, 21.797], [8.397, 4.306, 19.471], [5.365, 6.35, 18.538], [6.832, 6.769, 14.218], [4.218, 2.41, 19.921], [0.764, 7.67, 18.141], [3.878, 1.903, 14.883], [5.635, 7.307, 15.313], [4.006, 8.292, 13.013], [4.29, 5.151, 12.083], [4.271, 7.524, 14.518], [1.145, 3.294, 15.287], [1.164, 0.608, 14.166], [10.341, 8.352, 14.802], [0.212, 2.647, 18.285], [6.506, 0.552, 18.599], [1.436, 3.016, 16.98], [2.657, 0.716, 15.165], [2.831, 3.392, 14.634], [1.634, 2.475, 19.406], [7.941, 8.33, 16.504], [3.15, 9.796, 12.847], [0.415, 9.648, 14.444], [5.139, 1.44, 13.816], [2.366, 5.473, 16.445]]}, "structure_after_r2SCAN": {"cell_angstrom": [10.5, 10.5, 29.0], "elements": "O O O O O Si Si O Si Si Si O Si Si O O O Si O Si Si O O Si Si Si O O O O O Si O O O O O O O O Si O O O Si O O O O O O O O Si O O O Si Si O Si Si Si O Si O Si O O O O O Hf O O O Hf O Hf O O O O O O O Hf O O O Hf Hf O O O O Hf O O O O O O Hf Hf O Hf O Hf O O Hf O O Hf Hf O O Hf O Hf O Hf O Hf O Hf O O Hf O Hf O O Hf O O O O O O O Hf Hf O O O Ge Be Ge O O Ge Ge Be Ge O O O O O Ge O O O O", "tags": "1010110000001111001011010011000100110011101000010101110010110100101101102112222212121122122122212121111111122221112221122112111222121212212112111111111111111111111111", "positions_angstrom": [[9.53, 7.402, 10.376], [6.463, 9.793, 5.372], [8.121, 6.174, 12.286], [7.145, 3.904, 5.753], [3.564, 7.531, 11.554], [9.241, 0.843, 9.084], [5.062, 9.721, 6.21], [4.737, 3.018, 6.296], [2.286, 0.317, 6.29], [1.471, 7.931, 7.559], [6.609, 5.971, 8.645], [3.157, 4.156, 8.026], [0.809, 6.473, 14.005], [8.591, 6.145, 10.734], [1.172, 8.16, 9.119], [0.997, 9.114, 11.427], [5.326, 6.929, 8.271], [5.747, 4.28, 6.488], [0.547, 2.543, 14.368], [3.699, 2.698, 7.486], [0.067, 8.654, 10.185], [2.512, 2.852, 10.171], [3.79, 0.089, 5.654], [3.063, 6.0, 11.713], [8.681, 3.822, 6.321], [6.807, 9.943, 8.639], [9.701, 9.971, 9.807], [5.639, 9.144, 12.485], [4.597, 8.189, 6.1], [6.177, 4.528, 8.039], [0.676, 4.201, 8.665], [3.702, 1.733, 10.123], [8.748, 3.639, 7.941], [8.982, 10.395, 5.433], [1.963, 6.029, 12.958], [7.014, 6.057, 10.191], [1.889, 9.407, 7.001], [8.011, 6.479, 7.924], [9.732, 2.19, 9.851], [7.617, 0.848, 8.934], [2.168, 4.204, 9.33], [4.516, 2.015, 8.705], [6.777, 3.416, 12.16], [9.978, 0.842, 7.649], [9.97, 1.032, 6.033], [5.452, 10.163, 7.749], [8.366, 7.775, 5.61], [0.462, 5.167, 14.974], [2.732, 6.909, 7.306], [1.478, 1.049, 12.394], [0.962, 0.732, 5.426], [2.973, 0.274, 10.389], [4.788, 1.917, 11.276], [2.138, 10.24, 11.706], [9.45, 2.54, 5.674], [2.49, 1.681, 7.163], [8.179, 8.81, 12.328], [7.912, 9.303, 5.951], [6.924, 9.624, 11.693], [6.68, 9.256, 10.097], [9.066, 6.73, 6.665], [8.447, 7.58, 13.409], [4.341, 6.862, 6.961], [4.889, 5.607, 6.056], [6.073, 1.971, 12.253], [9.337, 5.275, 5.983], [9.735, 3.682, 9.214], [7.077, 0.733, 11.906], [0.046, 7.358, 6.995], [2.358, 5.459, 10.343], [9.271, 4.75, 10.333], [7.828, 9.237, 7.585], [9.968, 9.848, 21.966], [10.252, 4.607, 17.906], [7.396, 3.532, 18.398], [0.581, 1.098, 21.686], [7.3, 8.098, 23.057], [6.148, 2.848, 23.496], [4.709, 2.846, 21.976], [3.34, 9.84, 23.438], [9.583, 9.801, 19.898], [0.896, 6.348, 23.502], [4.635, 10.06, 19.873], [6.149, 6.351, 23.496], [4.721, 4.692, 18.003], [8.726, 9.764, 17.622], [7.301, 4.599, 23.062], [3.339, 6.343, 23.45], [4.204, 8.225, 18.033], [0.582, 4.596, 21.689], [9.966, 2.848, 21.968], [2.633, 8.062, 19.288], [3.303, 1.096, 21.491], [5.829, 4.596, 21.68], [3.34, 2.839, 23.455], [5.762, 6.494, 16.465], [9.967, 6.348, 21.965], [4.281, 0.963, 17.774], [0.897, 2.846, 23.506], [10.204, 1.552, 17.678], [1.958, 5.958, 18.963], [4.95, 2.952, 16.216], [9.023, 8.6, 14.81], [6.247, 5.216, 12.771], [4.436, 5.088, 15.93], [9.828, 6.428, 19.851], [5.679, 2.646, 18.106], [5.83, 8.094, 21.67], [4.712, 6.344, 21.975], [3.306, 8.084, 21.49], [8.588, 2.852, 23.434], [8.728, 8.034, 19.24], [5.694, 4.648, 14.458], [4.346, 6.334, 19.909], [2.049, 8.094, 23.075], [2.047, 4.593, 23.082], [8.556, 4.598, 21.477], [8.962, 7.245, 17.252], [0.894, 6.37, 17.132], [8.556, 1.102, 21.477], [7.297, 1.099, 23.059], [7.355, 6.14, 19.334], [3.108, 0.97, 19.443], [8.588, 9.849, 23.426], [3.238, 4.57, 19.429], [9.725, 2.823, 19.8], [8.85, 0.917, 18.98], [3.304, 4.586, 21.498], [0.898, 9.846, 23.503], [4.713, 9.844, 21.968], [10.041, 7.074, 13.229], [2.049, 1.094, 23.077], [1.007, 7.578, 15.198], [0.584, 8.099, 21.681], [5.52, 9.851, 18.037], [6.149, 9.848, 23.489], [8.588, 6.352, 23.429], [1.997, 9.93, 19.536], [8.559, 8.096, 21.474], [6.484, 8.92, 16.167], [6.745, 8.476, 18.905], [5.827, 1.098, 21.674], [8.727, 4.679, 19.346], [5.696, 6.711, 18.449], [7.099, 7.055, 14.186], [4.544, 2.793, 19.8], [1.154, 8.075, 17.963], [4.186, 2.309, 14.761], [5.949, 7.565, 15.219], [4.178, 8.392, 12.973], [4.412, 5.18, 12.025], [4.527, 7.503, 14.41], [1.478, 3.731, 15.19], [1.374, 1.006, 14.145], [10.636, 8.84, 14.9], [0.534, 2.997, 18.16], [6.838, 0.945, 18.454], [1.75, 3.282, 16.844], [2.954, 1.119, 14.974], [3.155, 3.813, 14.516], [1.957, 2.846, 19.29], [8.228, 8.643, 16.386], [3.024, 9.69, 12.963], [0.491, 10.258, 14.827], [5.457, 1.727, 13.756], [2.639, 5.796, 16.359]]}, "run_times": ["melt and quench of 2 cells with the learned potential PET-MAD, 64 runs (166 atoms): 2,776 to 7,722 s each on 4 vCPUs (AMD EPYC, Intel Xeon).", "r²SCAN relaxation, 128 runs (166 atoms): 108 to 814 s each on 16 vCPUs (AMD EPYC, Intel Xeon).", "HSE06 single point, 4 runs (166 atoms): 473 to 689 s each on 16 vCPUs (AMD EPYC)."]}